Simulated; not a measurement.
{"material": "GaN with B on 16.7% of the cation sites, as a (0001) film at +2% biaxial strain", "wanted": "its permittivity, stiffness and piezoelectric constants", "series": ["GaN with 8 X on cation sites, in a cell of 48 formula units, as a film at +2% strain: the element X changes", "Wurtzites with 8 B on cation sites, in a cell of 48 formula units, as a film at +2% strain: the host changes", "GaN with n B on cation sites, in a cell of 48 formula units, as a film at +2% strain: the number n changes", "GaN with 8 B on cation sites, in a cell of 48 formula units, as a film: the strain changes"], "method": "Plane-wave PAW DFT in our DFT code, at 0 K, in a neutral periodic cell of 48 formula units, Ga40B8N48, with a smooth cutoff centred at 570 eV (510 in HSE06). Structures were searched with the learned potential PET-MAD, and relaxed on the forces of r²SCAN+rVV10. The cations are in one fixed quasi-random arrangement. The film is a bulk cell with no surfaces, whose plane is held at this strain from the same composition's stress-free wurtzite phase (positive is tensile). Its height is free. Values in r²SCAN, PBEsol and LDA are each relaxed again in that functional, on its own lattice. Gaps are between the last filled and the first empty level on four k-points that include Γ, after a search for lower electronic states, and HSE06's are on the r²SCAN+rVV10 structures. Optical permittivities and Born charges are by perturbation theory, on k-points that our DFT code refines. The ions' harmonic response, the stiffness and the Berry phases are by finite differences on a shifted 2×2×2 k-mesh.", "definitions": "Permittivities are relative and at fixed strain, stiffnesses are at fixed field, and piezoelectric constants are the proper ones. All are those of one domain, with no part from moving walls, hopping defects or a change of phase. Axis 3 is c, from a cation to the anion that it bonds along c, and the tensors are averaged about it. d33f = e33/C33 and e31f = e31 − e33·C13/C33 are a clamped film's, kt² = e33²/(e33² + ε₀·ε33·C33), and the sound speed is the longitudinal one at open circuit. Stiffnesses are the slopes of the stress in the strained state, and C13 is that of σ3. The effective polar frequency is that at which one vibration with all the Born charges' strength would give the ions' part of the permittivity. The shifts are means along axis 3, for a field or a strain along it, and linearity is tested only there. Coordinations are Hoppe's effective ones.", "known_errors": ["Mean errors of r²SCAN+rVV10 against measurements at room temperature, with marks that were set beforehand: undoped wurtzites' stiffness, 5% on 15 values (mark 10%); undoped wurtzites' piezoelectric constants, 17% on 6 values (mark 20%); undoped wurtzites' static permittivity, 8% on 5 values (mark 15%); d33 in wurtzite alloys other than AlScN, 57% on 4 values (mark 30%), which misses; their gain in d33, 37% on 6 changes with doping (mark 50%); wurtzites' optical permittivity, 12% on 11 values (mark 10%) and 37% on 5 changes with doping (mark 50%), which misses.", "For GaN alone, the sizes were off by these amounts: static permittivity +0 to +1% (2 values); stiffness −2 to +5% (5 values); optical permittivity +1% (1 value).", "Most alloys' measured values are films' or resonators', and laboratories differ by up to about half, so that error may not all be the method's. Strained films, GaN's piezoelectric constants and hosts other than AlN, GaN and ZnO weren't checked against measurements.", "Against denser k-meshes, in three alloys, the semilocal permittivities, stiffnesses and e33 moved by 0.2% at most, and the shears' e by under 2%.", "In 8 polar cells VASP, along our DFT code's patterns of shifts, differed on average by 12.6% in the ions' part of ε33, 1.2% in e33 and 0.3% in C33.", "In 12 nitride alloys, the standard deviation between two or three quasi-random arrangements was 0 to 8% in e33, 1 to 12% in d33f and 0 to 5% in ε33."], "phases": {"wurtzite": {"static_permittivity_33": {"r²SCAN+rVV10": 11.06, "r²SCAN": 11.12, "PBEsol": 11.68, "LDA": 11.28}, "static_permittivity_11": {"r²SCAN+rVV10": 10.75, "r²SCAN": 10.79, "PBEsol": 11.37, "LDA": 11.19}, "optical_permittivity_33": {"r²SCAN+rVV10": 5.51, "r²SCAN": 5.5, "PBEsol": 5.98, "LDA": 5.79}, "optical_permittivity_11": {"r²SCAN+rVV10": 5.53, "r²SCAN": 5.51, "PBEsol": 6.0, "LDA": 5.83}, "e33_C_per_m2": {"r²SCAN+rVV10": 0.95, "r²SCAN": 0.88, "PBEsol": 0.97, "LDA": 1.05}, "e31_C_per_m2": {"r²SCAN+rVV10": -0.09, "r²SCAN": -0.07, "PBEsol": -0.05, "LDA": 0.0}, "e15_C_per_m2": {"r²SCAN+rVV10": -0.08, "r²SCAN": -0.06, "PBEsol": -0.07, "LDA": -0.05}, "d33f_pm_per_V": {"r²SCAN+rVV10": 2.33, "r²SCAN": 2.19, "PBEsol": 2.5, "LDA": 2.55}, "e31f_C_per_m2": {"r²SCAN+rVV10": -0.31, "r²SCAN": -0.28, "PBEsol": -0.27, "LDA": -0.24}, "thickness_coupling_kt2_percent": {"r²SCAN+rVV10": 2.2, "r²SCAN": 1.9, "PBEsol": 2.3, "LDA": 2.6}, "C33_GPa": {"r²SCAN+rVV10": 408, "r²SCAN": 404, "PBEsol": 389, "LDA": 414}, "C11_GPa": {"r²SCAN+rVV10": 347, "r²SCAN": 345, "PBEsol": 322, "LDA": 331}, "C12_GPa": {"r²SCAN+rVV10": 108, "r²SCAN": 105, "PBEsol": 96, "LDA": 97}, "C13_GPa": {"r²SCAN+rVV10": 97, "r²SCAN": 95, "PBEsol": 91, "LDA": 95}, "C44_GPa": {"r²SCAN+rVV10": 111, "r²SCAN": 111, "PBEsol": 105, "LDA": 109}, "sound_speed_along_c_km_per_s": {"r²SCAN+rVV10": 8.47, "r²SCAN": 8.44, "PBEsol": 8.29, "LDA": 8.46}, "gap_eV": {"r²SCAN+rVV10": 2.18, "r²SCAN": 2.15, "PBEsol": 1.75, "LDA": 2.02, "HSE06": 3.07}, "lattice_constants_A": {"r²SCAN+rVV10": [3.132, 4.972], "r²SCAN": [3.138, 4.982], "PBEsol": [3.135, 4.98], "LDA": [3.11, 4.936]}, "what_explains_them_in_r²SCAN+rVV10": {"c_over_a": 1.588, "mean_u": 0.3782, "least_and_most_buckling_of_a_column_A": [0.5, 0.81], "volume_per_cation_site_A3": 21.11, "density_g_per_cm3": 5.813, "by_element": {"Ga": {"coordination": 4.0, "bond_A": 1.949, "bader_charge_e": 1.66, "born_charge_11_33_e": [2.65, 2.78], "shift_against_N_pm_per_MV_per_cm": 0.24, "shift_against_N_pm_per_percent_of_strain": 0.98}, "B": {"coordination": 3.7, "bond_A": 1.616, "bader_charge_e": 2.22, "born_charge_11_33_e": [2.41, 2.45], "shift_against_N_pm_per_MV_per_cm": 0.18, "shift_against_N_pm_per_percent_of_strain": -0.01}, "N": {"coordination": 3.2, "bond_A": 1.825, "bader_charge_e": -1.75, "born_charge_11_33_e": [-2.61, -2.72]}}, "mean_stress_in_the_plane_GPa": 6.6, "effective_polar_frequency_11_33_per_cm": [545, 551], "ions'_part_of_the_permittivity_33": {"linear": 5.55, "between fields of ±1 MV/cm": 5.55}, "with_the_ions_clamped": {"e33_C_per_m2": -0.79, "C33_GPa": 495}, "ions'_part_of_e33_C_per_m2": {"linear": 1.74, "between strains of ±0.5%": 1.74}}}}, "changes": {"from": "GaN with B on 16.7% of the cation sites, as a (0001) film at 0% biaxial strain", "the wurtzite phase's static permittivity along c": {"r²SCAN+rVV10": -0.78, "r²SCAN": -0.65, "PBEsol": -1.2, "LDA": -2.17, "methods_agree_on_the_sign": "yes"}, "the wurtzite phase's e33, in C/m²": {"r²SCAN+rVV10": 0.97, "r²SCAN": 0.85, "PBEsol": 1.31, "LDA": 2.22, "methods_agree_on_the_sign": "yes"}, "the wurtzite phase's d33 with its plane clamped, in pm/V": {"r²SCAN+rVV10": 2.39, "r²SCAN": 2.12, "PBEsol": 3.45, "LDA": 6.38, "methods_agree_on_the_sign": "yes"}, "the wurtzite phase's thickness coupling kt², in %": {"r²SCAN+rVV10": 2.2, "r²SCAN": 1.9, "PBEsol": 2.0, "LDA": -1.0, "methods_agree_on_the_sign": "no"}, "the wurtzite phase's C33, in GPa": {"r²SCAN+rVV10": 12, "r²SCAN": 5, "PBEsol": 35, "LDA": 109, "methods_agree_on_the_sign": "yes"}}, "r²SCAN+rVV10_structure_of_the_wurtzite_phase": {"cell_A": [[9.395, 0.0, 0.0], [0.0, 10.848, 0.0], [0.0, 0.0, 9.944]], "fractional_positions": {"Ga": "0.9950 0.9977 0.0012; 0.1692 0.2540 0.9990; 0.9984 0.1732 0.2500; 0.1725 0.4265 0.2524; 0.0050 0.0005 0.4997; 0.1744 0.2534 0.4994; 0.0029 0.1676 0.7507; 0.1770 0.4313 0.7386; 0.9966 0.4979 0.0058; 0.1734 0.7449 0.9953; 0.9992 0.6618 0.2503; 0.1721 0.9122 0.2542; 0.0035 0.5029 0.4948; 0.1804 0.7473 0.4967; 0.0010 0.6682 0.7495; 0.1735 0.9141 0.7427; 0.3381 0.0003 0.9978; 0.5009 0.2465 0.9979; 0.3350 0.1669 0.2566; 0.4961 0.4358 0.2557; 0.4926 0.2590 0.5055; 0.3367 0.1713 0.7441; 0.3404 0.5075 0.9830; 0.4903 0.7498 0.0036; 0.4891 0.9097 0.2468; 0.4878 0.7445 0.4835; 0.4945 0.9109 0.7468; 0.8303 0.2482 0.0083; 0.6625 0.1738 0.2453; 0.6536 0.0034 0.4976; 0.8318 0.2527 0.4953; 0.6679 0.1624 0.7581; 0.8313 0.4148 0.7512; 0.6702 0.5014 0.0104; 0.8185 0.7505 0.0054; 0.8202 0.9137 0.2466; 0.6547 0.4962 0.4971; 0.8290 0.7525 0.4989; 0.6452 0.6579 0.7505; 0.8235 0.9156 0.7566", "B": "0.3343 0.0001 0.5026; 0.5383 0.3990 0.7642; 0.3327 0.6628 0.2458; 0.3274 0.5127 0.5004; 0.3290 0.6651 0.7314; 0.6623 0.9984 0.0046; 0.8378 0.4190 0.2595; 0.7032 0.6439 0.2681", "N": "0.9964 0.9961 0.1954; 0.1701 0.2563 0.1938; 0.0032 0.1705 0.4420; 0.1899 0.4301 0.4471; 0.9972 0.9957 0.6942; 0.1689 0.2574 0.6911; 0.9994 0.1675 0.9453; 0.1687 0.4222 0.9363; 0.9790 0.4875 0.2032; 0.1809 0.7357 0.1946; 0.0020 0.6745 0.4422; 0.1913 0.9265 0.4503; 0.9922 0.5011 0.6869; 0.1850 0.7422 0.6912; 0.9928 0.6697 0.9463; 0.1676 0.9154 0.9378; 0.3294 0.0042 0.1871; 0.4957 0.2651 0.1905; 0.3366 0.1463 0.4521; 0.4695 0.4305 0.4480; 0.3362 0.0045 0.6663; 0.5078 0.2737 0.7029; 0.3332 0.1664 0.9357; 0.5115 0.4120 0.9160; 0.3337 0.5257 0.1815; 0.4627 0.7388 0.1950; 0.3306 0.6465 0.4148; 0.4752 0.9248 0.4443; 0.3212 0.5345 0.6594; 0.4742 0.7386 0.6827; 0.3339 0.6672 0.9000; 0.5196 0.9250 0.9455; 0.6579 0.0008 0.1688; 0.8301 0.2767 0.2021; 0.6592 0.1727 0.4388; 0.8322 0.4196 0.4203; 0.6597 0.9995 0.6881; 0.8321 0.2478 0.6898; 0.6670 0.1428 0.9537; 0.8304 0.4138 0.9420; 0.6897 0.5101 0.2102; 0.8079 0.7332 0.2027; 0.6690 0.6627 0.4173; 0.8274 0.9214 0.4391; 0.6456 0.4832 0.6959; 0.8205 0.7455 0.6926; 0.6569 0.6639 0.9418; 0.8068 0.9254 0.9540"}}, "run_times": ["one phase's search with PET-MAD, and its r²SCAN+rVV10 relaxations in our DFT code (96 atoms): 242 s on 4 vCPUs (AMD EPYC).", "one phase's search with PET-MAD, and its r²SCAN+rVV10 relaxations in our DFT code (96 atoms): 132 s on 8 vCPUs (AMD EPYC).", "one phase's r²SCAN+rVV10 relaxations in our DFT code as a clamped film, with starts and steps from PET-MAD (96 atoms): 317 s on 8 vCPUs (AMD EPYC).", "r²SCAN+rVV10 relaxations and responses to fields and strains, for 1 phase, in our DFT code (96 atoms): 95 s on one H200.", "the phases relaxed again in r²SCAN, in our DFT code, with steps from PET-MAD (96 atoms): 82 s on 8 vCPUs (AMD EPYC).", "r²SCAN relaxations and responses to fields and strains, for 1 phase, in our DFT code (96 atoms): 65 s on one H200.", "the phases relaxed again in PBEsol, in our DFT code, with steps from PET-MAD (96 atoms): 70 s on 8 vCPUs (AMD EPYC).", "PBEsol relaxations and responses to fields and strains, for 1 phase, in our DFT code (96 atoms): 69 s on one H200.", "the phases relaxed again in LDA, in our DFT code, with steps from PET-MAD (96 atoms): 63 s on 8 vCPUs (AMD EPYC).", "LDA relaxations and responses to fields and strains, for 1 phase, in our DFT code (96 atoms): 66 s on one H200.", "HSE06 single points in our DFT code, with a search for lower electronic states (96 atoms): 17 s on one H200."]}